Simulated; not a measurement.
{"formula": "NaFeBr4", "space_group": "P-42c", "property": "relaxed structure and formation energy", "method": {"name": "r²SCAN+U+rVV10 (U = 2.5 eV on Fe)", "program": "dft", "known_error": "On oxides and halides with a U in our tests, it missed measured formation enthalpies by 0.03 eV per atom and volumes by 2% on average. Its competing phases and elements may have used any of our builds. Put on one zero, their energies agreed within 0.13 meV per atom in nine of ten, but about one magnetic run in fifty ended in another state."}, "notes": ["A learned potential took the relaxation's first steps, and DFT finished it. No distortion of lower symmetry was looked for, except any that an order of spins or orbitals brings, so the crystal may be unstable against one.", "The hull is built from a list of measured and predicted phases of these elements, in the same method. Most of those were relaxed by a learned potential and then loosely by DFT, which in a few left the potential's cell as it was.", "The energies of the metals with a U, and of O₂, F₂ and Cl₂, each have a shift that is fitted to measured formation enthalpies.", "The formation energy is relative to bcc Na, Fe's fitted energy and solid Br₂.", "Its gap is called direct or indirect in the zone of the magnetic cell, which is 4 times as large as the crystal's primitive cell and folds its bands.", "In our tests on five chlorides and bromides, the gap in r²SCAN with a U was up to 1.5 eV too narrow.", "r²SCAN+U+rVV10 can choose the wrong magnetic order, or give one to a crystal that really has none."], "structure": {"cell": {"a": 5.868, "c": 12.158}, "sites": [["Na", "2e", 0, 0, 0], ["Fe", "2b", 0.5, 0, 0.25], ["Br", "8n", 0.2494, 0.2813, 0.6404]], "relaxed_in": "r²SCAN+U+rVV10 (U = 2.5 eV on Fe)", "before_relaxation": {"source": "a calculated one from the Alexandria database", "space_group": "P-42c", "cell": {"a": 6.591, "c": 11.434}, "sites": [["Na", "2e", 0, 0, 0], ["Fe", "2b", 0.5, 0, 0.25], ["Br", "8n", 0.2177, 0.298, 0.6345]]}}, "values": {"formation_energy_eV_per_atom": -0.965, "energy_above_hull_meV_per_atom": 74, "band_gap_eV": 2.41, "gap_is_direct": true, "least_direct_gap_eV": 2.41, "density_g_per_cm3": 3.16, "volume_Å3_per_atom": 34.89, "magnetic_order": "antiferromagnetic", "kind_of_order_is_decided_in_this_method": true, "net_moment_μB_per_formula_unit": 0.0, "dimensions_of_bonding": 3, "is_polar": false, "nearest_neighbours_Å": {"Fe–Br": 2.36, "Na–Br": 2.79}, "neighbours": {"Na": "4 Br at 2.79 Å [NaBr₄ tetrahedron, angles 105 to 112°]", "Fe": "4 Br at 2.36 Å [FeBr₄ tetrahedron, angles 103 to 114°]", "Br": "1 Fe at 2.36 Å and 1 Na at 2.79 Å"}, "lowest_mixture_of_other_formulas": [{"formula": "FeBr3", "space_group": "R-3", "share_of_atoms": 0.667, "formation_energy_eV_per_atom": -0.658, "structure_is_from": "the Materials Project"}, {"formula": "NaBr", "space_group": "Fm-3m", "share_of_atoms": 0.333, "formation_energy_eV_per_atom": -1.8, "structure_is_from": "the Materials Project"}], "energy_above_that_mixture_meV_per_atom": 74}, "notes_on_the_results": {"notes": ["Through its 4 Br, Na shares corners with 4 Fe. Through its 4 Br, Fe shares corners with 4 Na.", "Another structure of this formula, one built by analogy with a form of NaFeCl₄, in space group P2_12_12_1, lies 52 meV per atom below the crystal. That structure has a formation energy of −1.017 eV per atom and 30.0 Å³ per atom, and is listed with 24 atoms in its primitive cell. On its own mesh of k-points, that structure's gap is 2.2 eV in r²SCAN+U+rVV10 (a full calculation may find another magnetic order, and a gap that differs by about 1 eV).", "Occupations of the d shells' natural orbitals, out of 1 for each spin, with U = 2.5 eV on Fe: Fe, majority 1.00 × 5 and minority 0.28, 0.26, 0.24, 0.13, 0.11."]}, "run_times": {"relaxation_and_ground_state": ["The learned potential PET-OMat, first guess at the structure, which DFT may not use (12 atoms): 9 s on 4 vCPUs (AMD EPYC).", "r²SCAN+U+rVV10 single point, 7 runs (spin-polarised): from 11 s (12 atoms, 16 k-points, light settings) to 32 s (12 atoms, 64 k-points, light settings) on 4 vCPUs (Intel Xeon), summing to 2.5 min.", "r²SCAN+U+rVV10 single point, 11 runs (spin-polarised): from 5 s (12 atoms, 75 k-points, light settings) to 59 s (48 atoms, 32 k-points) on 16 vCPUs, summing to 4.3 min.", "r²SCAN+U+rVV10 relaxation, 2 runs (12 atoms, spin-polarised): 11 s (32 k-points, 2 steps) and 23 s (18 k-points, 8 steps) on 16 vCPUs (Intel Xeon).", "r²SCAN+U+rVV10 single point (12 atoms, 16 k-points, light settings): 34 s on 4 vCPUs (Intel Xeon).", "r²SCAN+U+rVV10 single point with band energies, 2 runs (48 atoms, 32 k-points, spin-polarised): 3.2 min (bands at 27 k-points) and 4.5 min (bands at 25 k-points) on 16 vCPUs (Intel Xeon).", "Together these used 3.6 vCPU-hours."]}}